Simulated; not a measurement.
{"formula": "ZnAl2Se3S", "space_group": "P1", "property": "Seebeck coefficient against doping and temperature", "of": {"carriers": "electrons"}, "method": {"name": "Boltzmann equation at a constant relaxation time, on r²SCAN's bands with spin–orbit coupling", "program": "The DFT code and BoltzTraP2 26.3.1", "known_error": "In our only tests with gaps over 1 eV in r²SCAN, on three oxides and TiCoSb, whose gaps reach 2.2 eV, it fell short of all 14 measured coefficients, typically by a third."}, "notes": ["BoltzTraP2 interpolated the bands from 654 k-points that symmetry leaves distinct, and misses further points near the edges by about 1 meV.", "Each mass is that of one parabolic band with as many electrons and the same conductivity or Seebeck coefficient.", "The values without an axis are for grains of all orientations side by side. In so low a symmetry the axes are the conductivity's principal ones, which are found anew at each doping and temperature.", "While one sign of carrier conducts, the coefficient depends on how the relaxation time changes with energy, and not on its length. The second set of values has scattering in proportion to the density of states, which in doped crystals missed measurements by more, nearly always falling short, and sometimes had the wrong sign.", "Doping only moves the Fermi level in the static crystal's bands, which is crude at 10²¹ per cm³. Phonon drag and polarons are left out, and whether the crystal can be so doped or so heated isn't calculated.", "The remaining notes are on the crystal's structure and ground state.", "The gap in r²SCAN is typically 20 to 30% too narrow, by our tests."], "caution": "Some of these results are doubtful; see the notes after them.", "structure": {"cell": {"a": 5.504, "b": 5.517, "c": 6.625, "alpha": 114.62, "beta": 113.78, "gamma": 90.62}, "sites": [["Zn", "1a", 0, 0, 0], ["Al", "1a", 0.5109, 0.5101, 0.9999], ["Al", "1a", 0.7537, 0.2659, 0.5098], ["Se", "1a", 0.1349, 0.1237, 0.7368], ["Se", "1a", 0.3843, 0.8765, 0.2668], ["Se", "1a", 0.8911, 0.4033, 0.2669], ["S", "1a", 0.63, 0.6201, 0.7523]], "relaxed_in": "r²SCAN", "starting_structure": "a calculated one from the Open Quantum Materials Database"}, "values": {"net_doping_per_cm3": [1e+18, 1e+19, 1e+20, 1e+21], "seebeck_coefficient_microvolt_per_K": {"300 K": [-319, -142, -46, null], "600 K": [-419, -230, -109, null], "900 K": [-504, -314, -175, null]}, "seebeck_coefficient_with_scattering_by_density_of_states_microvolt_per_K": {"300 K": [-266, -97, -6, null], "600 K": [-353, -166, -22, null], "900 K": [-409, -216, -53, null]}, "seebeck_coefficient_by_axis_microvolt_per_K": {"best conducting": {"300 K": [-322, -145, -46, null], "600 K": [-422, -233, -103, null], "900 K": [-501, -310, -164, null]}, "second": {"300 K": [-317, -139, -44, null], "600 K": [-414, -226, -106, null], "900 K": [-500, -309, -174, null]}, "third": {"300 K": [-317, -140, -50, null], "600 K": [-420, -233, -125, null], "900 K": [-517, -327, -194, null]}}, "conductivity_over_relaxation_time_1e18_per_ohm_m_s": {"300 K": [0.11, 1.0, 8.1, null], "600 K": [0.097, 0.95, 7.9, null], "900 K": [0.087, 0.85, 7.5, null]}, "conductivity_over_relaxation_time_by_axis_1e18_per_ohm_m_s": {"best conducting": {"300 K": [0.14, 1.3, 11, null], "600 K": [0.13, 1.3, 11, null], "900 K": [0.11, 1.1, 9.7, null]}, "second": {"300 K": [0.11, 1.1, 7.8, null], "600 K": [0.099, 0.96, 7.5, null], "900 K": [0.087, 0.85, 7.2, null]}, "third": {"300 K": [0.072, 0.68, 5.3, null], "600 K": [0.065, 0.63, 5.4, null], "900 K": [0.06, 0.59, 5.5, null]}}, "fermi_level_above_the_conduction_band_bottom_eV": {"300 K": [-0.03, 0.05, 0.25, null], "600 K": [-0.12, 0.01, 0.23, null], "900 K": [-0.24, -0.05, 0.19, null]}, "conductivity_mass_in_electron_masses": {"300 K": [0.26, 0.27, 0.35, null], "600 K": [0.29, 0.3, 0.36, null], "900 K": [0.32, 0.33, 0.38, null]}, "seebeck_mass_in_electron_masses": {"300 K": [0.26, 0.26, 0.33, null], "600 K": [0.28, 0.29, 0.43, null], "900 K": [0.36, 0.38, 0.55, null]}, "highest_power_factor_over_relaxation_time_1e10_W_per_m_K2_s": {"300 K": 9.3, "600 K": 32, "900 K": 60}, "doping_at_that_power_factor_per_cm3": {"300 K": 7e+20, "600 K": 7e+20, "900 K": 8e+20}, "seebeck_coefficient_at_that_power_factor_microvolt_per_K": {"300 K": -47, "600 K": -83, "900 K": -110}, "with_a_coefficient_of_at_least_100_microvolt_per_K": {"highest_power_factor_over_relaxation_time_1e10_W_per_m_K2_s": {"300 K": 2.1, "600 K": 24}, "doping_at_that_power_factor_per_cm3": {"300 K": 1e+19, "600 K": 4e+20}, "seebeck_coefficient_at_that_power_factor_microvolt_per_K": {"300 K": -134, "600 K": -100}}, "gap_of_these_bands_eV": 2.93}, "ground_state": {"method": "r²SCAN", "program": "dft", "energy_above_hull_meV_per_atom": 6, "magnetic_order": "none"}, "notes_on_the_results": {"notes": ["The bands have a gap of 2.93 eV, against a gap of 2.97 eV without spin–orbit coupling.", "Within 0.3 eV of their bottom, the conduction bands have minima at Γ (one valley).", "A null Seebeck coefficient at one doping is where the Fermi level would lie over 0.5 eV beyond the gap, which wasn't calculated.", "The highest power factor is sought among the dopings of 10¹⁷ to 10²¹ per cm³ that give the coefficient the carriers' own sign, and leave the Fermi level within 0.5 eV of the gap. At 300, 600 and 900 K it is still rising at one of those limits. At 300 and 600 K its coefficient is under 100 μV/K in size, so the carriers' own conduction of heat would leave a poor thermoelectric."]}, "run_times": {"this_property": ["r²SCAN+SOC single point with band energies, 3 runs (7 atoms, 4×4×4 k-mesh): from 34 s (bands at 148 k-points) to 42 s (bands at 297 k-points) on 16 vCPUs (AMD EPYC), summing to 1.9 min.", "BoltzTraP2, band interpolation and Boltzmann transport (7 atoms, 16 bands, 654 irreducible k-points): 15 s on 4 vCPUs (AMD EPYC).", "BoltzTraP2, band interpolation and search for valleys (7 atoms, 16 bands, 654 irreducible k-points): 11 s on 4 vCPUs (AMD EPYC).", "Together these used 32 vCPU-minutes."]}}